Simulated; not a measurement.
{"formula": "Rb2SrPb2S4", "space_group": "C2/m", "property": "relaxed structure and formation energy", "method": {"name": "r²SCAN+rVV10", "program": "dft"}, "notes": ["The values with spin–orbit coupling rest on a further run, with no atom moved. All the others leave it out. In our tests on four compounds of Pb, formation energies lay 0.12 eV per atom below measured enthalpies on average without the coupling, and 0.03 below with it.", "The hull is built from a list of measured and predicted phases of these elements, in the same method. Most of those were relaxed by a learned potential and then loosely by DFT, which in a few left the potential's cell as it was.", "Without spin–orbit coupling, which lowers free atoms of Tl, Pb, Bi and Po, the cohesive energy is too high.", "A label such as S1 counts that element's sites, in the structure's order.", "The formation energy is relative to bcc Rb, fcc Sr (ferromagnetic in r²SCAN+rVV10, unlike the real metal; the moments lower that metal by about 8 meV per Sr atom), fcc Pb and orthorhombic S₈.", "Our list of phases has no other structure of this formula, so none was compared.", "With spin–orbit coupling a gap in r²SCAN+rVV10 is usually too narrow, so it needn't be nearer the real one than the gap without."], "caution": "Some of these results are doubtful; see the notes after them.", "values": {"formation_energy_eV_per_atom": -1.259, "energy_above_hull_meV_per_atom": 40, "cohesive_energy_eV_per_atom": 3.72, "band_gap_eV": 1.61, "gap_is_direct": true, "least_direct_gap_eV": 1.61, "density_g_per_cm3": 4.75, "volume_Å3_per_atom": 31.1, "magnetic_order": "none", "formation_energy_with_spin_orbit_eV_per_atom": -1.228, "band_gap_with_spin_orbit_eV": 1.47, "least_direct_gap_with_spin_orbit_eV": 1.48, "dimensions_of_bonding": 3, "is_polar": false, "nearest_neighbours_Å": {"Pb–S": 2.61, "Sr–S": 2.98, "Rb–S": 3.28}, "neighbours": {"Rb": "7 S at 3.28 to 3.86 Å, 1 Pb at 3.64 Å and 1 Rb at 3.84 Å", "Sr": "6 S (2 at 2.98 and 4 at 3.01 Å) [SrS₆ octahedron, angles 87 to 93°]", "Pb": "3 S (1 at 2.61 and 2 at 2.71 Å) [PbS₃ trigonal pyramid]", "S1": "2 Pb at 2.71 Å, 1 Sr at 2.98 Å and 3 Rb (1 at 3.28 and 2 at 3.86 Å)", "S2": "1 Pb at 2.61 Å, 2 Sr at 3.01 Å and 4 Rb (2 at 3.48 and 2 at 3.64 Å)"}, "shortest_distances_of_other_pairs_Å": {"Pb–Pb": 3.44, "Sr–Pb": 3.84}, "lowest_mixture_of_other_formulas": [{"formula": "Rb2Pb2S3", "space_group": "C2/c", "share_of_atoms": 0.778, "formation_energy_eV_per_atom": -0.96, "structure_is_from": "OQMD"}, {"formula": "SrS", "space_group": "Fm-3m", "share_of_atoms": 0.222, "formation_energy_eV_per_atom": -2.489, "structure_is_from": "the Materials Project"}], "energy_above_that_mixture_meV_per_atom": 40}, "structure": {"cell": {"a": 17.999, "b": 4.159, "c": 8.406, "beta": 117.18}, "sites": [["Rb", "4i", 0.1138, 0, 0.6831], ["Sr", "2a", 0, 0, 0], ["Pb", "4i", 0.3134, 0, 0.6717], ["S", "4i", 0.1834, 0, 0.1185], ["S", "4i", 0.4665, 0, 0.7158]], "relaxed_in": "r²SCAN+rVV10", "before_relaxation": {"source": "a calculated one from the Alexandria database", "space_group": "C2/m", "cell": {"a": 17.352, "b": 4.261, "c": 10.542, "beta": 120.16}, "sites": [["Rb", "4i", 0.1345, 0, 0.7923], ["Sr", "2a", 0, 0, 0], ["Pb", "4i", 0.3151, 0, 0.6697], ["S", "4i", 0.2013, 0, 0.1736], ["S", "4i", 0.4876, 0, 0.79]]}}, "notes_on_the_results": {"notes": ["DFT reaches this structure both by itself and after a learned potential has taken the relaxation's first steps. No distortion of lower symmetry was looked for, except any that an order of spins or orbitals brings, so the crystal may be unstable against one.", "The crystal's relaxation moved far from the starting structure.", "Through its 6 S, Sr shares edges with 2 Sr and 4 Pb. Through its 3 S, Pb shares edges with 2 Sr, and corners with 2 Pb (Pb–S–Pb 100°). That count leaves out Rb.", "The crystal's strongest bonds, judged by their lengths, formed layers before its relaxation, and now form a three-dimensional network. A bond that joins them, Rb–S, has shortened from 5.80 to 3.64 Å.", "No moments survive from a start with parallel spins.", "The band gap is direct, at Γ.", "Spin–orbit coupling narrows the gap in r²SCAN+rVV10 little, if at all. In our tests on such compounds of Pb, Bi or Po, that gap was typically 20 to 30% narrower than HSE06's, which may itself be too wide."], "on_the_method": {"known_error": "On compounds with a large volume per atom in our tests, it missed measured formation enthalpies by 0.06 eV per atom and volumes by 1.7% on average. Its competing phases and elements may have used any of our builds. Put on one zero, their energies agreed within 0.13 meV per atom in nine of ten, but about one magnetic run in fifty ended in another state."}}, "run_times": {"relaxation_and_ground_state": ["The learned potential PET-MAD, first guess at the structure, which DFT may not use (9 atoms): 13 s on 4 vCPUs (AMD EPYC).", "r²SCAN+rVV10 single point, 4 runs (9 atoms): from 6 s (24 k-points) to 18 s (36 k-points, spin-polarised) on 4 vCPUs (Intel Xeon), summing to 51 s.", "r²SCAN+rVV10 relaxation, 2 runs (9 atoms, 36 k-points): 7 s (2 steps) and 15 s (15 steps) on 16 vCPUs (Intel Xeon).", "r²SCAN+rVV10 relaxation, 2 runs (9 atoms, 24 k-points): 8 s (2 steps) and 24 s (11 steps) on 4 vCPUs (Intel Xeon).", "r²SCAN+rVV10 single point with band energies (9 atoms, 36 k-points, bands at 85 k-points): 9 s on 16 vCPUs (Intel Xeon).", "r²SCAN+rVV10 single point with band energies, 2 runs (9 atoms, 36 k-points): 8 s (bands at 6 k-points) and 10 s (bands at 15 k-points) on 4 vCPUs (Intel Xeon).", "r²SCAN+rVV10+SOC single point with band energies, 2 runs (9 atoms, 24 k-points): 8 s (with a search for the band edges over many further k-points) and 15 s (bands at 11 k-points) on 16 vCPUs.", "Together these used 22 vCPU-minutes."]}}